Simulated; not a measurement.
{"step": "SiI3CH3* → CH3* + SiI3*", "face": "C54-TiSi₂(131)", "about": "Part of a network of reactions for the thermal atomic layer deposition of TiSi2 on itself. The slab was cut from the crystal at rev-vdW-DF2's lattice (a = 4.805, b = 8.267, c = 8.541 Å), and is 7.5 Å thick, with its lowest 50% of atoms held and Si and Ti outermost. In rev-vdW-DF2 its surface energy is 10% above that of the lowest face that was tried, (111), at chemical potentials midway between those of the film's equilibria with its two neighbouring solids. In rev-vdW-DF2's tests of this slab with Cl, CO and an adatom, a finer k-mesh than the energies' moved an energy of adsorption by up to 0.01 eV (0.8%), a wider cell (where the site was the same) by 0.008 eV (0.5%), and more held layers by 0.01 eV (0.7%), where the percentages are of those energies' mean size. By rev-vdW-DF2's static energies this ending would take up more Si even at the film's Si-poor limit, so a lone fragment here binds to a face that would probably be partly covered. The film is taken to be this form of the crystal, though it may grow in another, or be amorphous.", "method": "Plane-wave PAW DFT in our DFT code. rev-vdW-DF2 made the structures and vibrations, from starts that learned potentials proposed, and r²SCAN+rVV10, optB88-vdW and RPBE are single points on those structures. optB88-vdW is close kin to rev-vdW-DF2, so their agreement shows little, and RPBE has no dispersion, so it binds large fragments too weakly. A star marks what is adsorbed. Each fragment is alone in its cell on a clean face, where a film that grows is crowded and rough. Energies are electronic, with no zero-point energy unless they say so. The slab is Ti24Si48, with its lowest 36 atoms held, in a cell of 1.11 nm² by 25 Å, with a dipole correction. Its k-mesh is 2×2 shifted for structures and 3×3 shifted for energies, which are extrapolated from a Gaussian smearing of 0.2 eV. Each energy had a search for lower electronic states. rev-vdW-DF2's also tested for a magnet, and the other methods have spin only where it found one. Wavenumbers are with the slab held still, so by the reduced mass the stretch of a bond to one of its atoms is too low, by up to about half where that atom is much the lighter. Reactants and products are each at their lowest found, and apart, from runs that aren't among those timed here. For a metal complex that any cycle doses, a whole silane, H2, O2, O3 and N2O, that is only among the forms in which it lands from the gas. Free molecules and solids were relaxed in rev-vdW-DF2 too, in cells and meshes of their own, and each method has one cutoff for them and the slab. Atoms count as bonded within 1.22 times the sum of their covalent radii plus 0.1 Å, and hollows of different stacking aren't told apart.", "search": "The learned potential PET-MAD began 36 scans and 80 guesses with the bonds half made, and refined the lowest. Another learned potential climbed from 32 copies of the lowest tops. DFT tried 4 of the lowest paths, and a lower one may exist. Moves between sites and conformers are taken to be faster than the step. One calculator jumped between all these structures, which is the likely cause of any warning on its trajectory's energy.", "known_errors": ["Against 15 barriers of small molecules on Ru, Rh, Ir and NiAl, derived from measurements (three are those of functionals that match molecular beams, one of them RPBE), the mean absolute error was 0.41 eV (46% of the mean size) in rev-vdW-DF2, 0.50 (55%) in r²SCAN+rVV10, 0.35 (39%) in optB88-vdW and 0.16 (18%) in RPBE. On average rev-vdW-DF2 put the 7 from the gas 0.56 eV (77%) too low, the 5 splittings on the surface 0.29 eV (31%) too low and the 3 recombinations 0.28 eV (22%) too high. In rev-vdW-DF2, 29 differences between them of over 0.2 eV (0.87 on average) were 58% off, and 86% had the right sign. So rev-vdW-DF2 missed our pass mark (0.2 eV and 25%, with differences under 50% off and 85% right in sign). RPBE met it. Trends between faces are barely tested. No measured case had a halogen, a precursor or a large ligand, or was on Mo or a silicide.", "A random 162 steps were searched again on PET-MAD alone, about three times as hard and from another seed. In rev-vdW-DF2 its top was over 0.1 eV lower (about 14% of a typical barrier) in 24, and that much higher in 11. Only 10 of the lower ones were converged saddles that lead to the products, and those were at most 0.5 eV lower.", "As a test of the program alone, VASP made r²SCAN+rVV10 single points on the same structures for 1099 steps of smaller fragments without spin. Its barriers differed from our DFT code's by a mean 0.004 eV (0.6% of their mean size), and by at most 0.03."], "outcome": "On the lowest proposed path DFT couldn't converge this step's saddle, so the barrier is only an estimate, which may be too high or too low. The top is no stationary point: DFT relaxed it with its reacting coordinates held where PET-MAD's path was highest, and with springs on any other bond within the adsorbate that was about to part. ", "reaction_energy_eV": {"rev-vdW-DF2": -0.05, "r²SCAN+rVV10": -0.11, "optB88-vdW": -0.09, "RPBE": -0.26, "range": "0.21 eV, 165% of their mean size (0.06 eV without RPBE)", "signs": "agree"}, "in_rev-vdW-DF2": {"apart": {"SiI3CH3*": "Si to 1 Ti; I to 1 Ti; I to 2 Ti; I to 1 Si and 1 Ti", "CH3*": "C to 1 Si", "SiI3*": "I to 1 Ti (×2); Si to 1 Si and 2 Ti"}, "at_the_top": {"bonds_to_the_slab_Å": {"Si5–Si(s)": [2.48, 2.64], "Si5–Ti(s)": [2.68, 3.15], "I6–Si(s)": [2.75], "I6–Ti(s)": [2.91], "I7–Ti(s)": [2.68], "I8–Ti(s)": [2.7]}, "own_bonds_Å": {"C1–H2": 1.09, "C1–H3": 1.09, "C1–H4": 1.09, "C1–Si5": 2.36, "Si5–I6": 3.02, "Si5–I7": 3.01, "Si5–I8": 3.01}, "bader_charge_e": -1.09, "bader_charges_e": {"C1": -0.26, "H2": 0.03, "H3": 0.03, "H4": 0.03, "Si5": 0.33, "I6": -0.36, "I7": -0.44, "I8": -0.44}, "work_function_eV": {"clean": 4.38, "with_it": 4.77}, "d_band_centre_of_the_bonded_atoms_when_clean_eV": 1.04, "largest_move_of_a_slab_atom_Å": 0.22, "wavenumbers_cm-1": "17i 31 36 36 60 70 71 74 102 115 123 145 193 197 239 252 661 700 1029 1368 1374 2966 3094 3130", "structure_Å": "C1 0.00 0.00 2.96; H2 0.09 -0.47 3.94; H3 0.57 0.93 2.85; H4 -1.02 0.07 2.58; Si5 1.12 -1.50 1.51; I6 3.06 -3.71 2.15; I7 -0.80 -3.48 2.71; I8 3.48 -0.01 2.63; Si(s) 1.57 -2.49 -0.72; Si(s) 0.53 0.55 -0.06; Ti(s) 3.11 -0.52 0.00; Ti(s) -0.63 -3.67 0.04; Ti(s) 4.01 -3.49 -0.59; Si(s) 1.77 -4.81 -0.02"}}, "doubts": ["Some of these results are doubtful; see the notes after them."], "notes_on_the_results": {"doubts": ["On PET-MAD the molecule broke as it landed in 17 of 112 tries, so it probably also has a faster way to split than this one."]}, "run_times": ["a search for a fragment's poses with the learned potential PET-MAD (80 atoms): 1,060 s on 16 vCPUs (AMD EPYC).", "a search for a step's saddles with the learned potential PET-MAD (80 atoms): 4,308 s on 16 vCPUs (Intel Xeon).", "rev-vdW-DF2 search for a saddle and its ends in our DFT code, with the learned potential PET-MAD choosing the steps (80 atoms): 2,399 s on 16 vCPUs (Intel Xeon).", "rev-vdW-DF2 relaxation of a slab in our DFT code (72 atoms): 31 s on 16 vCPUs (AMD EPYC).", "rev-vdW-DF2 single point on a slab in our DFT code, with a search for lower electronic states, 3 runs (72 to 80 atoms): 14 to 344 s each on 16 vCPUs (AMD EPYC, Intel Xeon).", "r²SCAN+rVV10 single point on a slab in our DFT code, with a search for lower electronic states, 2 runs (72 to 80 atoms): 104 to 157 s each on 16 vCPUs (AMD EPYC, Intel Xeon).", "optB88-vdW single point on a slab in our DFT code, with a search for lower electronic states, 2 runs (72 to 80 atoms): 31 to 47 s each on 16 vCPUs (AMD EPYC, Intel Xeon).", "RPBE single point on a slab in our DFT code, with a search for lower electronic states, 2 runs (72 to 80 atoms): 40 to 43 s each on 16 vCPUs (AMD EPYC, Intel Xeon).", "searches for saddles and their ends with a learned potential, and not DFT (80 atoms): 38 s on one shared H100.", "rev-vdW-DF2 force constants of an adsorbate by finite differences in our DFT code, 2 runs (80 atoms): 375 to 496 s each on 16 vCPUs (AMD EPYC)."]}